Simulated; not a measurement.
{"formula": "KPb2Cl5", "space_group": "P2_1/c", "property": "the optical frequencies, with the atoms that move in each", "method": {"name": "lattice dynamics at Γ, starting from the crystal as relaxed in r²SCANh", "program": "our DFT code", "run_in": "r²SCANh", "as_run": ["Our DFT code calculated the vibrations at Γ by perturbation theory in r²SCANh, for the relaxed crystal. The force constants come from a coarser k-mesh than usual, and are corrected by the change that r²SCAN shows between the two."], "in_general": "The harmonic frequencies at the zone centre of the primitive cell are calculated in the ground state's own method and magnetic order, for a metal or an insulator. They leave out the longitudinal shift, anharmonicity and the rest of the zone, so they can't show that a crystal is stable. Against 15 or more crystals' measurements, r²SCAN's and HSE06's highest frequency was typically 2 or 3% off, more if soft. Our DFT code gives the force constants, or VASP the forces on displaced atoms, from which our own scripts take them. The scripts impose the crystal's symmetry and the acoustic sum rule, and find the modes."}, "notes": ["Our DFT code calculated the vibrations at Γ by perturbation theory in r²SCANh, for the relaxed crystal. The force constants come from a coarser k-mesh than usual, and are corrected by the change that r²SCAN shows between the two."], "values": {"lowest_optical_vibration_at_Γ_in_cm⁻¹": 28, "highest_vibration_at_Γ_without_the_longitudinal_shift_in_cm⁻¹": 217}, "structure": {"cell": {"a": 8.856, "b": 7.984, "c": 12.557, "beta": 90.04}, "sites": [["K", "4e", 0.0098, 0.0476, 0.3291], ["Pb", "4e", 0.2446, 0.5667, 0.4943], ["Pb", "4e", 0.5104, 0.0014, 0.325], ["Cl", "4e", 0.0407, 0.1761, 0.0833], ["Cl", "4e", 0.2651, 0.6895, 0.72], ["Cl", "4e", 0.2677, 0.1527, 0.8118], ["Cl", "4e", 0.2775, 0.5409, 0.9983], ["Cl", "4e", 0.4578, 0.1645, 0.0999]], "relaxed_in": "r²SCANh", "starting_structure": "a measured one from the Crystallography Open Database"}, "notes_on_the_results": {"notes": ["Optical vibrations at Γ in cm⁻¹, each with the element that has the largest share of its kinetic energy: 28 (93% Pb), 32 (79% Pb), 34 (93% Pb), 34 (96% Pb), 34 (95% Pb), 38 (87% Pb), 38 (85% Pb), 40 (80% Pb), 43 (67% Pb), 43 (52% Pb), 44 (70% Pb), 45 (77% Pb), 48 (75% Pb), 48 (51% Pb), 52 (57% Pb), 54 (67% Pb), 55 (59% Pb), 58 (72% Pb), 62 (74% Pb), 63 (60% Cl), 65 (58% Pb), 67 (49% Pb), 71 (53% Cl), 73 (52% Cl), 74 (45% Cl), 74 (58% Cl), 75 (68% Cl), 75 (48% Cl), 76 (45% Cl), 79 (67% Cl), 85 (51% Pb), 87 (48% Cl), 87 (58% Cl), 88 (50% K), 89 (44% Pb), 90 (52% K), 94 (53% Cl), 94 (81% Cl), 99 (74% Cl), 99 (60% Cl), 101 (79% Cl), 104 (66% K), 104 (51% Cl), 104 (69% Cl), 106 (67% K), 106 (44% Cl), 106 (49% Cl), 109 (64% Cl), 110 (85% Cl), 110 (89% Cl), 114 (54% K), 114 (87% Cl), 120 (95% Cl), 122 (75% Cl), 122 (61% K), 123 (86% Cl), 124 (88% Cl), 125 (86% Cl), 126 (98% Cl), 128 (92% Cl), 130 (75% Cl), 131 (95% Cl), 134 (94% Cl), 137 (97% Cl), 138 (94% Cl), 140 (94% Cl), 142 (96% Cl), 144 (90% Cl), 147 (97% Cl), 150 (93% Cl), 152 (99% Cl), 153 (90% Cl), 154 (97% Cl), 156 (96% Cl), 158 (92% Cl), 159 (95% Cl), 160 (98% Cl), 161 (98% Cl), 165 (98% Cl), 166 (96% Cl), 172 (96% Cl), 173 (92% Cl), 174 (96% Cl), 176 (93% Cl), 189 (95% Cl), 196 (95% Cl), 198 (98% Cl), 198 (93% Cl), 208 (96% Cl), 210 (97% Cl), 211 (94% Cl), 217 (96% Cl), 217 (99% Cl). In a polar crystal these are the transverse frequencies.", "Each element's frequency in cm⁻¹, if one of its atoms moved in every primitive cell, all in step, with the other atoms held, as a root mean square over sites and directions: K 97, Pb 68 and Cl 139. The root mean square of all the frequencies at Γ, with the three acoustic ones as zero, is 120 cm⁻¹."]}, "run_times": {"this_calculation": ["Our DFT code, r²SCANh DFPT Γ-point phonons with their ground state (32 atoms, 8 k-points): 3.1 h on 32 vCPUs (Intel Xeon).", "Our DFT code, r²SCAN DFPT Γ-point phonons with their ground state, 2 runs (32 atoms): 14 min (8 k-points) and 23 min (12 k-points) on 16 vCPUs.", "Together these used 110 vCPU-hours."]}}